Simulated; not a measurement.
{"material": "amorphous Hf₄₅Y₂₈Al₂₇ oxide", "nominal_atomic_percent": {"Al": 9.91, "Hf": 16.51, "O": 63.3, "Y": 10.28}, "how_its_cells_were_made": "The learned potential PET-MAD-S 1.6 cooled 6 melts of about 99 atoms (starting temperature 4300 to 4500 K) at 94 to 99 K/ps, with its pressure corrected to DFT's, to 45% of their starting temperature, and then to 300 K in a few ps. VASP, in r²SCAN+rVV10 without spin, then relaxed each glass's atoms and volume at 0 K. Springs kept the hot anions from pairing. So fast a quench leaves more disorder than a real glass has, and the composition may really crystallise or unmix.", "cell": "Number 3 of 6. One cell's values scatter about the glass's.", "atoms_in_the_cell": {"Al": 10, "Hf": 16, "O": 62, "Y": 10}, "structure": {"method": "A learned potential's quench, last relaxed in r²SCAN+rVV10 by our DFT code.", "cubic_cell_side_angstrom": 10.892, "positions_angstrom": {"Al": [[7.98, 10.15, 6.25], [8.27, 8.67, 9.77], [10.08, 8.21, 7.34], [0.09, 5.24, 8.06], [9.4, 4.36, 5.45], [3.97, 1.79, 10.52], [10.52, 4.37, 2.01], [9.64, 6.54, 3.1], [1.03, 10.63, 9.77], [6.24, 1.84, 2.09]], "Hf": [[9.21, 1.94, 7.79], [2.81, 8.13, 1.29], [5.47, 9.75, 0.71], [6.46, 0.79, 8.98], [5.97, 3.96, 0.02], [3.06, 3.69, 2.02], [2.37, 8.01, 7.17], [7.25, 7.06, 5.37], [6.38, 2.03, 5.46], [0.72, 9.02, 4.27], [0.85, 0.04, 6.89], [5.54, 6.66, 2.07], [3.1, 5.43, 9.97], [9.17, 1.53, 0.6], [8.45, 5.93, 10.67], [4.75, 9.84, 5.86]], "O": [[4.91, 0.28, 10.21], [7.27, 2.51, 0.83], [7.59, 4.32, 9.71], [8.53, 8.43, 6.47], [0.55, 2.96, 4.69], [10.77, 0.34, 0.21], [6.32, 8.94, 5.02], [5.3, 2.54, 9.45], [4.68, 0.91, 5.42], [10.36, 3.44, 8.2], [5.37, 3.68, 6.15], [2.56, 6.43, 5.88], [2.9, 3.4, 10.62], [4.4, 5.05, 1.09], [1.32, 4.58, 2.28], [8.96, 0.83, 2.4], [3.68, 7.1, 2.75], [4.63, 7.84, 0.2], [10.71, 5.19, 6.29], [4.75, 2.41, 1.21], [1.03, 0.26, 4.8], [9.82, 5.89, 1.45], [3.17, 7.01, 8.72], [6.35, 2.61, 3.62], [7.64, 0.35, 4.89], [5.09, 5.28, 9.4], [10.21, 3.11, 0.91], [1.69, 9.78, 8.28], [9.57, 0.24, 6.6], [9.06, 7.95, 0.25], [1.51, 9.24, 10.81], [6.49, 8.4, 1.9], [10.07, 5.69, 9.55], [3.68, 10.01, 1.46], [7.48, 7.13, 9.28], [0.47, 7.11, 7.98], [6.34, 0.11, 2.02], [8.05, 5.34, 6.08], [1.74, 4.76, 8.63], [2.47, 1.87, 2.58], [7.16, 2.22, 7.54], [8.37, 1.16, 9.54], [3.24, 4.05, 4.04], [5.77, 6.53, 6.8], [6.56, 10.55, 7.27], [2.1, 1.61, 7.01], [0.43, 8.89, 6.3], [9.75, 4.79, 3.69], [9.87, 9.79, 3.95], [6.93, 5.49, 1.09], [6.0, 6.18, 3.98], [8.35, 7.46, 3.71], [2.34, 0.96, 10.27], [6.89, 9.73, 9.96], [4.28, 8.98, 7.54], [8.83, 2.73, 5.75], [1.53, 9.15, 2.51], [0.09, 0.9, 8.6], [1.95, 6.55, 0.29], [9.72, 9.03, 8.85], [2.87, 9.24, 5.42], [0.24, 7.09, 3.83]], "Y": [[2.5, 1.98, 4.83], [1.49, 2.62, 8.9], [7.81, 9.71, 3.15], [9.87, 1.23, 4.37], [1.21, 5.18, 4.56], [0.2, 7.58, 10.25], [1.7, 0.18, 1.52], [6.59, 4.57, 7.75], [4.44, 5.46, 5.27], [5.32, 7.57, 8.84]]}}, "density": {"method": "The volume that VASP's r²SCAN+rVV10 gave after the learned potential's quench.", "known_error": "It was 4% from the measured density (root mean square) in 45 oxide glasses and dense films.", "g_per_cm3": 6.43}, "thermal_conductivity": {"method": "Calculated by the harmonic theory of Allen and Feldman, in r²SCAN+rVV10 without spin, by our plane-wave PAW DFT code. That relaxed the cell's atoms again at its volume, to 0.003 eV/Å, and found its force constants by perturbation theory, at 500 eV and Γ. They were interpolated to 4×4×4 wavevectors, with the long-ranged forces of the Born charges. A mode's diffusivity sums its couplings to the others by the heat flux, and we gave that sum's delta function a Gaussian's standard deviation of 1.2 meV, which is four spacings of the lower half of the modes. The modes have Bose–Einstein statistics, and the structure is frozen at every temperature. Anharmonicity, the long free paths of sound waves, any electrons' heat and a film's interfaces are left out.", "known_error": "It usually reads low, and it failed its check on films. For about 55 bulk oxide glasses at room temperature, it gave a median 0.8 of the measured value, and 0.65 to 1.1 for eight in ten. About a quarter of those were measured as diffusivities, which we multiplied by our own heat capacities. For 19 oxide and nitride films the median was 0.8 too, but that range was 0.5 to 1.6, and it predicted the changes between one laboratory's films no better than assuming none. In–Zn and In–Ga–Zn oxides read 0.45 to 0.75, and no oxide of Hf or Zr could be checked. Other temperatures are nearly unchecked, and the cold values can be much lower still, as Si₃N₄'s was at 100 K.", "at_300_k_w_per_m_k": 0.787, "along_x_y_and_z_at_300_k_w_per_m_k": [0.818, 0.798, 0.744], "by_temperature_w_per_m_k": {"100 K": 0.389, "150 K": 0.536, "200 K": 0.647, "250 K": 0.728, "300 K": 0.787, "400 K": 0.861, "500 K": 0.903, "600 K": 0.928}}, "dielectric_response": {"method": "Perturbation theory in r²SCAN+rVV10 by our DFT code, on a shifted 2×2×2 mesh, with the ions' part from the harmonic modes at Γ. One soft mode can dominate that part in a cell.", "known_error": "These weren't themselves checked against measurements. In 356 oxide cells both constants were a median 2% above those of a method in VASP, whose static constant erred by about 25% against measured oxides. That one was 1.6 to 1.8 times too high for five of nine films with much La or Zr, and only 0.4 to 0.6 of the four highest measured constants, those of Nb₂O₅, SrTa₂O₆, LaLuO₃ and a bismuth borate.", "electronic_dielectric_constant": 3.66, "static_dielectric_constant": 13.8, "mean_born_charges_e": {"Al": 2.89, "Hf": 4.65, "O": -2.27, "Y": 3.75}}, "run_times": ["r²SCAN+rVV10 relaxation, perturbation theory with a field and Allen–Feldman sums in our DFT code (98 atoms): 618 s on 16 vCPUs (AMD EPYC)."]}